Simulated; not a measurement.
{"formula": "NaNO2", "space_group": "Imm2", "property": "lattice thermal conductivity", "of": {"temperature_K": 600}, "method": {"name": "the phonons' Boltzmann equation with three-phonon, four-phonon and isotope scattering, and wave-like tunnelling between branches, on forces from r²SCAN", "program": "The DFT code, phono3py 4.13 and FourPhonon 1.3, with our own scripts for the force constants", "known_error": "In our tests near 300 K, some in PBEsol, crystals that were too anharmonic for this method or had imaginary modes came out at 0.3 to 4 times the measured value."}, "notes": ["Wavevectors q are in the reciprocal axes of the conventional cell.", "The remaining notes are on the crystal's structure and ground state.", "The gap in r²SCAN is typically 20 to 30% too narrow, by our tests."], "caution": "Some of these results are doubtful; see the notes after them.", "structure": {"cell": {"a": 3.489, "b": 5.388, "c": 5.515}, "sites": [["Na", "2a", 0, 0, 0], ["N", "2a", 0, 0, 0.464], ["O", "4d", 0, 0.196, 0.5876]], "relaxed_in": "r²SCAN", "starting_structure": "a measured one from the Crystallography Open Database"}, "values": {"conductivity_W_per_m_K": null}, "ground_state": {"method": "r²SCAN", "program": "dft", "energy_above_hull_meV_per_atom": 29, "magnetic_order": "none"}, "notes_on_the_results": {"notes": ["The conductivity isn't settled, since the calculation gives its phonons a mean width of 62.0% of their frequencies, counting none as over 100%, which is too wide for the method, whose limit is 8%. That width may be the method's error, since the crystal has stiff bonds, with phonons up to 1381 cm⁻¹, and where such bonds swing, as in a molecular ion, this method can overstate four-phonon scattering. Without four-phonon scattering, whose calculated rates are unsure once they are so high, the mean width would be 5.5%. The fitted force constants give no imaginary phonon.", "The solution itself came to 1.14 W/(m K), as a mean over directions. That and the figures below may be far off, and count as no values. In our tests, crystals that were too anharmonic mostly came out at 0.4 to 0.9 times their measured conductivities, but CuI at 4 times. The force constants were fitted to the forces in 192 randomly displaced supercells, with Born charges found by perturbation theory with r²SCAN.", "By direction, the solution came to 0.34 W/(m K) along a, 1.98 along b and 1.10 along c.", "The heat capacity is 2.80 MJ/(m³ K). In displacements as large as classical thermal motion's, the cubic forces are 26% of the harmonic ones. The strongest bonds set that figure, which says little of a loosely held atom. Over all the modes, most of which carry little heat, the phonons' widths are on average 62.0% of their frequencies, and would be 5.5% without four-phonon scattering. Four-phonon collisions make 61% of the scattering of those that carry the heat.", "Half of the heat is carried by phonons below 66 cm⁻¹, and nine tenths below 144, in a spectrum that reaches 1381 and whose widest gap runs from 299 to 838. Half is carried by free paths of over 1.2 nm, in modes that hold 1.1% of the heat capacity. Half is carried by phonons that are faster than 3.1 km/s, and half by those that live longer than 0.37 ps. These medians follow whichever modes still carry the heat, so more scattering can raise them. Those figures are of the mean over directions. In the worst one, half of the heat is carried by modes that hold 0.83% of the heat capacity, and the carriers' velocities have a median component that way of 1.8 km/s, and their lifetimes a median of 0.31 ps. In the best, those are 0.38%, 2.7 km/s and 0.48 ps.", "By frequency, in steps of 25 cm⁻¹ from zero, the shares of the heat are 11, 27, 20, 20, 10, 4, 2, 1 and 2%, with 3% above 225. By branch, counted from the lowest at each wavevector, the first 6 carry 18, 41, 30, 3, 1 and 1%, and the other 6 together 5%.", "These are the 8 modes with the largest shares of the heat on this mesh of 4,114 wavevectors, each with its number of equivalent wavevectors, its frequency, speed and lifetime, and their joint share: branch 3 at q = (0, 1/11, 1/11), ×4, 39 cm⁻¹, 4.9 km/s, 2.9 ps, 3.1%; branch 2 at q = (0, 1/11, 0), ×2, 14 cm⁻¹, 3.1 km/s, 8.4 ps, 2.1%; branch 3 at q = (1/17, 0, 1/11), ×4, 33 cm⁻¹, 4.8 km/s, 1.9 ps, 1.9%; branch 3 at q = (0, 1/11, 0), ×2, 31 cm⁻¹, 5.3 km/s, 2.5 ps, 1.9%; branch 3 at q = (0, 0, 1/11), ×2, 31 cm⁻¹, 5.5 km/s, 2.2 ps, 1.7%; branch 3 at q = (1/17, 1/11, 1/11), ×8, 43 cm⁻¹, 4.8 km/s, 0.92 ps, 1.6%; branch 2 at q = (1/17, 1/11, 0), ×4, 22 cm⁻¹, 2.3 km/s, 6.5 ps, 1.5%; branch 2 at q = (1/17, 0, 1/11), ×4, 23 cm⁻¹, 3.2 km/s, 3.2 ps, 1.4%. The modes nearest Γ also stand for the longer waves that the mesh misses, so their shares, and those of the lowest frequencies, depend on the mesh. The four-phonon rates are sampled at random, so the lifetime and share of a mode that is scattered mostly that way can be far off.", "It would be the same with one isotope of each element, and the same by relaxation times, which treat every collision as resisting the flow. Tunnelling between modes gives 76% of it, or 0.86 W/(m K), which is left out of the shares of the heat above. Our own correction for the longest sound waves, which phono3py's mesh samples poorly, gives 2% of the conductivity. In grains of 100 nm, whose walls scatter every phonon, it is 1.13 W/(m K), or 99% as much. That includes 0.86 W/(m K) of tunnelling, which was calculated again with the walls' scattering added to the modes' widths. Of the heat in those grains, tunnelling aside, half is carried below 68 cm⁻¹ and nine tenths below 147, and the lowest three branches carry 89%. With tunnelling, the conductivity within such a grain is 0.33 W/(m K) along a, 1.96 along b and 1.09 along c. Tunnelling isn't calculated again for the mean value with one isotope of each element, but is held at 0.86 W/(m K). No value is given without four-phonon scattering, since it came out over three times as high or unphysical, as can happen where a mode has almost no three-phonon decay on the mesh.", "By the fitted force constants, the lowest optical mode at Γ is 137 cm⁻¹, moving the atoms mostly along a, with 100% of its kinetic energy on O; and the lowest mode of the waves that double the cell, at q = (0, 1/2, 1/2), is 53 cm⁻¹, moving the atoms mostly along a, with 54% of its kinetic energy on O and 39% on Na. A mode can be low because its atoms are heavy, so these shares needn't show which atom is held most loosely.", "At 600 K its phonons are strongly damped. Heat then also shifts their frequencies, which is left out, and can change the value by a third or more. The widths and the four-phonon share may be too high, and the conductivity too low, since the crystal has stiff bonds, with phonons up to 1381 cm⁻¹, and where such bonds swing, as in a molecular ion, this method can overstate four-phonon scattering.", "A separate calculation of its harmonic spectrum, by frozen waves, found no imaginary mode at its own wavevectors."]}, "run_times": {"this_property": ["Drawing of randomly displaced supercells: 2 s on 4 vCPUs (AMD EPYC).", "r²SCAN single point, 196 runs: from 4 s (16 atoms, 12 k-points) to 13 s (32 atoms, 16 k-points) on 4 vCPUs (AMD EPYC), summing to 23 min.", "r²SCAN DFPT permittivity and Born charges with their ground state (4 atoms, 180 k-points, further k-points of its own for the field's response): 9 s on 4 vCPUs (AMD EPYC).", "phono3py and FourPhonon, phonon Boltzmann transport with three-phonon scattering and randomly sampled four-phonon processes, after a fit of force constants to given forces (4 atoms, 4,114 three-phonon q-points): 7.3 min on 16 vCPUs (AMD EPYC).", "Together these used 3.5 vCPU-hours."]}}